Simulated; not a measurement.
{"formula": "Nb14MoGa", "space_group": "P4/mmm", "property": "plasma frequency and Fermi velocity", "method": {"name": "r²SCAN", "program": "The DFT code and BoltzTraP2 26.3.1", "known_error": "In our tests on 28 metals, its plasma frequencies missed the measured ones by 13% in the median and were mostly too high, most of all in the magnets Fe and FeSn, at 1.7 and 2.6 times the measured."}, "notes": ["BoltzTraP2 interpolated the bands from 80 irreducible k-points. The sums over the Fermi surface are at 300 K, without spin–orbit coupling. The plasma frequency is Drude's, unscreened. All electrons are taken to have one mean free path λ, which isn't calculated. Correlations that make electrons heavier are left out."], "structure": {"cell": {"a": 6.559, "c": 6.581}, "sites": [["Nb", "1a", 0, 0, 0], ["Nb", "1c", 0.5, 0.5, 0], ["Nb", "2e", 0, 0.5, 0.5], ["Nb", "2f", 0, 0.5, 0], ["Nb", "8r", 0.2461, 0.2461, 0.2521], ["Mo", "1b", 0, 0, 0.5], ["Ga", "1d", 0.5, 0.5, 0.5]], "relaxed_in": "r²SCAN", "starting_structure": "a calculated one from the Alexandria database"}, "values": {"plasma_frequency_eV": 5.18, "rms_fermi_velocity_1e5_m_per_s": 3.95, "resistivity_times_mean_free_path_1e-16_ohm_m2": 7.7, "lowest_plasma_frequency_eV": 5.15, "highest_plasma_frequency_eV": 5.24, "resistivity_times_mean_free_path_along_best_axis_1e-16_ohm_m2": 7.35, "resistivity_times_mean_free_path_along_worst_axis_1e-16_ohm_m2": 7.89}, "ground_state": {"method": "r²SCAN", "program": "dft", "energy_above_hull_meV_per_atom": 39, "magnetic_order": "none"}, "notes_on_the_results": {"notes": ["The plasma frequency is 5.15 eV in the ab plane and 5.24 along c, with a root mean square of 5.18. On their own k-mesh, these sums have 1.17 states per eV and atom at the Fermi level.", "The resistivity times λ is 7.89 × 10⁻¹⁶ Ω m² in the ab plane and 7.35 along c, with a harmonic mean of 7.70."]}, "run_times": {"this_property": ["r²SCAN single point with band energies, 3 runs (16 atoms, 150 k-points): from 10 s (bands at 36 k-points) to 25 s (bands at 320 k-points) on 16 vCPUs (AMD EPYC), summing to 47 s.", "BoltzTraP2, band interpolation and Boltzmann transport, 2 runs (16 atoms, 14 bands): 3 s (36 irreducible k-points) and 4 s (80 irreducible k-points) on 4 vCPUs (Intel Xeon).", "Together these used 13 vCPU-minutes."]}}